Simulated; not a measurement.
{"formula": "LaMn3Ge2", "space_group": "P6_3/mmc", "property": "Bader charges", "method": {"name": "r²SCAN, with Bader's analysis of the density", "program": "our DFT code", "known_error": "In our tests on over 100 crystals, our DFT code's and VASP's mean charges of an element differed by 0.01 e in the median, and by about 0.3 e at most, in perchlorates, where our DFT code's match a calculation with all the electrons."}, "notes": ["Sites are numbered by element in the order of the structure's list, and are given only where an element's atoms differ by 0.05 e or more.", "A Bader charge is not an oxidation state: in a salt it's usually smaller, and in an alloy it also counts how the atoms share the space.", "Our own script averages the atoms' charges, and gives any maximum of the density on a bond between two like atoms of a non-metal or metalloid to those atoms.", "Electrons between the atoms, as in an electride, count as an atom's unless the density has a maximum there.", "The remaining notes are on the crystal's structure and ground state.", "r²SCAN can give a metal moments that are too large, or that the real one lacks, and can choose the wrong order.", "r²SCAN's large moments on Mn made several metals' volumes over 5% too large in our tests."], "structure": {"cell": {"a": 4.291, "c": 14.474}, "sites": [["La", "2b", 0, 0, 0.25], ["Mn", "2a", 0, 0, 0], ["Mn", "4f", "1/3", "2/3", 0.0716], ["Ge", "4f", "1/3", "2/3", 0.6127]], "relaxed_in": "r²SCAN", "starting_structure": "a calculated one from the Alexandria database"}, "values": {"mean_charges_e": {"La": 1.49, "Mn": 0.34, "Ge": -1.26}, "charges_of_unlike_sites_e": {"Mn1": 0.43, "Mn2": 0.3}, "mean_basin_volumes_Å3": {"La": 23.6, "Mn": 14.6, "Ge": 24.1}}, "ground_state": {"method": "r²SCAN", "program": "our DFT code", "energy_above_hull_meV_per_atom": 53, "magnetic_order": "ferrimagnetic"}, "run_times": {"this_property": ["Our DFT code, r²SCAN single point with Bader charges (12 atoms, 576 k-points, spin-polarised): 76 s on 16 vCPUs (Intel Xeon)."]}}